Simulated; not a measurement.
{"formula": "Sr5Si2N6", "space_group": "C2/c", "property": "Bader charges", "method": {"name": "r²SCAN, with Bader's analysis of the density", "program": "our DFT code", "known_error": "In our tests on over 100 crystals, our DFT code's and VASP's mean charges of an element differed by 0.01 e in the median, and by about 0.3 e at most, in perchlorates, where our DFT code's match a calculation with all the electrons."}, "notes": ["Sites are numbered by element in the order of the structure's list, and are given only where an element's atoms differ by 0.05 e or more.", "A Bader charge is not an oxidation state: in a salt it's usually smaller, and in an alloy it also counts how the atoms share the space.", "Our own script averages the atoms' charges, and gives any maximum of the density on a bond between two like atoms of a non-metal or metalloid to those atoms.", "The remaining notes are on the crystal's structure and ground state.", "The gap in r²SCAN is typically 20 to 30% too narrow, by our tests."], "caution": "The crystal's structure or ground state is in some doubt; see the notes after the results.", "structure": {"cell": {"a": 10.138, "b": 6.47, "c": 13.371, "beta": 100.31}, "sites": [["Sr", "4e", 0, 0.1136, 0.25], ["Sr", "8f", 0.0596, 0.2359, 0.9955], ["Sr", "8f", 0.155, 0.4233, 0.7145], ["Si", "8f", 0.2247, 0.3649, 0.4258], ["N", "8f", 0.0653, 0.4485, 0.3745], ["N", "8f", 0.1525, 0.055, 0.6437], ["N", "8f", 0.2226, 0.083, 0.4416]], "relaxed_in": "r²SCAN", "starting_structure": "a calculated one from the Materials Project"}, "values": {"mean_charges_e": {"Sr": 1.46, "Si": 3.06, "N": -2.24}, "charges_of_unlike_sites_e": {"Sr1": 1.46, "Sr2": 1.49, "Sr3": 1.43, "N1": -2.2, "N2": -2.2, "N3": -2.32}, "mean_basin_volumes_Å3": {"Sr": 18.3, "Si": 3.6, "N": 19.5}}, "ground_state": {"method": "r²SCAN", "program": "our DFT code", "energy_above_hull_meV_per_atom": 0, "magnetic_order": "none"}, "notes_on_the_results": {"notes": ["The remaining notes are on the crystal's structure and ground state.", "Learned potentials relaxed some other structures of this formula and put them higher, and DFT didn't calculate them, so one may still be lower."]}, "run_times": {"this_property": ["Our DFT code, r²SCAN single point with Bader charges (26 atoms, 100 k-points): 14 s on 16 vCPUs (AMD EPYC)."]}}